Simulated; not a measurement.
{"formula": "ScAu4In", "space_group": "Cmmm", "property": "plasma frequency and Fermi velocity", "method": {"name": "r²SCAN", "program": "The DFT code and BoltzTraP2 26.3.1", "known_error": "In our tests on 28 metals, its plasma frequencies missed the measured ones by 13% in the median and were mostly too high, most of all in the magnets Fe and FeSn, at 1.7 and 2.6 times the measured."}, "notes": ["BoltzTraP2 interpolated the bands from 808 irreducible k-points. The sums over the Fermi surface are at 300 K, without spin–orbit coupling. The plasma frequency is Drude's, unscreened. All electrons are taken to have one mean free path λ, which isn't calculated. Correlations that make electrons heavier are left out."], "values": {"plasma_frequency_eV": 4.95, "rms_fermi_velocity_1e5_m_per_s": 6.92, "resistivity_times_mean_free_path_1e-16_ohm_m2": 14.9, "lowest_plasma_frequency_eV": 4.53, "highest_plasma_frequency_eV": 5.21, "resistivity_times_mean_free_path_along_best_axis_1e-16_ohm_m2": 13.8, "resistivity_times_mean_free_path_along_worst_axis_1e-16_ohm_m2": 17.2}, "structure": {"cell": {"a": 4.999, "b": 8.9, "c": 4.986}, "sites": [["Sc", "2a", 0, 0, 0], ["Au", "4i", 0, 0.3333, 0], ["Au", "4j", 0, 0.1639, 0.5], ["In", "2c", 0.5, 0, 0.5]], "relaxed_in": "r²SCAN", "starting_structure": "a calculated one from the Alexandria database"}, "ground_state": {"method": "r²SCAN", "program": "dft", "energy_above_hull_meV_per_atom": 20, "magnetic_order": "none"}, "notes_on_the_results": {"notes": ["The plasma frequency is 5.21 eV along a, 5.09 along c and 4.53 along b, with a root mean square of 4.95. On their own k-mesh, these sums have 0.36 states per eV and atom at the Fermi level.", "The resistivity times λ is 13.8 × 10⁻¹⁶ Ω m² along c, 14.1 along a and 17.2 along b, with a harmonic mean of 14.9."]}, "run_times": {"this_property": ["r²SCAN single point with band energies (6 atoms, 448 k-points, bands at 120 k-points): 17 s on 4 vCPUs (AMD EPYC).", "r²SCAN single point with band energies, 4 runs (6 atoms, 448 k-points): from 9 s (bands at 320 k-points) to 12 s (bands at 808 k-points) on 16 vCPUs (AMD EPYC), summing to 41 s.", "BoltzTraP2, band interpolation and Boltzmann transport, 3 runs (6 atoms): from 8 s (3 bands, 120 irreducible k-points) to 14 s (4 bands, 808 irreducible k-points) on 4 vCPUs (AMD EPYC), summing to 32 s.", "Together these used 14 vCPU-minutes."]}}